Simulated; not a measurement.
{"formula": "Ca3MnO4", "space_group": "Pmmm", "property": "band gap", "method": {"name": "HSE06, without phonons or spin–orbit coupling", "program": "dft"}, "notes": ["Whether the gap is direct is judged in the zone of the magnetic cell, which is twice as large as the crystal's primitive cell and folds its bands.", "Excitations within a partly filled d shell can absorb light far below this gap.", "The remaining notes are on the crystal's structure and ground state.", "r²SCAN+U can choose the wrong magnetic order, or give one to a crystal that really has none."], "values": {"band_gap_eV": 4.37, "gap_type": "indirect", "least_direct_gap_eV": 4.43, "sizes_of_the_largest_moments_within_atomic_spheres_μB": {"Mn": 4.34}}, "structure": {"cell": {"a": 3.324, "b": 4.726, "c": 6.64}, "sites": [["Ca", "1a", 0, 0, 0], ["Ca", "2t", 0.5, 0.5, 0.2563], ["Mn", "1c", 0, 0, 0.5], ["O", "1e", 0, 0.5, 0], ["O", "1g", 0, 0.5, 0.5], ["O", "2s", 0.5, 0, 0.2617]], "relaxed_in": "r²SCAN+U (U = 1.7 eV on Mn)", "starting_structure": "a calculated one from the Open Quantum Materials Database"}, "ground_state": {"method": "r²SCAN+U", "program": "dft", "energy_above_hull_meV_per_atom": 21, "band_gap_eV": 3.44, "magnetic_order": "antiferromagnetic"}, "notes_on_the_results": {"on_the_method": {"known_error": "We have no test on such salts of divalent manganese, and in our tests on ten ionic halides without moments, to which it gave 4 to 6 eV, HSE06 was 1.1 to 2.6 eV narrower than the measured band gap."}}, "run_times": {"this_property": ["HSE06 single point with band energies (16 atoms, 32 k-points, bands at 1 k-point, spin-polarised): 22 s on 16 vCPUs (AMD EPYC)."]}}